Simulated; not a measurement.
{"formula": "Ga2O3", "space_group": "C2/m", "property": "a dopant's or impurity's charge states, levels and formation energy", "of": {"defect": "Mg on Ga's site", "site": ["Ga", "4i", 0.3413, 0, 0.1856]}, "series": ["Guests on Ga's site in Ga2O3 (C2/m)", "Mg on Ga's site in different crystals"], "results": {"r²SCAN": {"method": {"name": "r²SCAN supercell at one k-point, searched from several starting structures in PBEsol, corrected for its size, and set against HSE06's band edges, with the energies of the states that are stable or nearly so from a larger supercell of 160 atoms", "program": "VASP 6.6.1 for the supercells and the alignment of the band edges, and our DFT code for the host's permittivities, gap in HSE06 and competing phases, with our own scripts for the search, the relaxations and the size correction", "known_error": "As it's run here, 23 levels of single acceptors were 0.20 eV from measured ones on average, or 48% of their mean depth, and mostly too deep. It gave no value for 1 more, which may be the harder ones. The tests of the method as it's run here weren't blind: the calculation, and our rules for which values count, were refined after results on those cases had been seen, though nothing was fitted to them. With earlier builds and no larger supercell, a blind test missed our pass mark on 15 acceptors, whose depths were 0.20 eV from measured ones on average (75% of the mean depth), and mostly too large. Localised holes have come out as much as 0.8 eV too deep, which for Zn in Ga₂O₃ was 108% of the measured depth. Formation energies were checked only for 8 interstitial 3d metals in Si, and were 0.43 eV (16%) from measured ones on average, and mostly too low.", "formation_energies": "They are VASP's, all raised by 0.09 eV, which is our DFT code's difference from it on single points at a charge of −1, each with its own elements. That is because VASP's PAW files here are lighter."}, "values": {"host_band_gap_in_HSE06_eV": 4.2, "stable_charges": [1, 0, -1], "transition_levels": [{"charges": "+1/0", "above_valence_band_eV": null, "below_conduction_band_eV": null}, {"charges": "0/-1", "rests_on": "the carrier's orbital in the distorted cell without it, which avoids self-interaction", "above_valence_band_eV": 1.28, "below_conduction_band_eV": 2.92, "kind": "hole localised at the defect"}], "formation_energy_with_fermi_level_at_valence_band_top_eV": {"+1": 1.76, "0": 1.93, "-1": 3.2}, "formation_energy_with_fermi_level_in_mid_gap_eV": 1.1, "growth_for_these_energies": {"favours_the_defect": "most", "chemical_potentials_from_elements_at_0_K_eV": {"Mg": -5.22, "Ga": -3.57}, "in_equilibrium_with": ["O₂ gas at 1000 K and 1 bar", "solid MgGa₂O₄ from OQMD"]}, "unpaired_electrons": {"+1": 0, "0": 1, "-1": 0}, "capture_of_a_carrier": {"charge_before": 0, "captures": "electron", "zero_phonon_line_eV": 2.92, "relaxation_energy_eV": 1.08, "mean_phonon_energy_meV": 55, "huang_rhys_factor": 19.7, "classical_barrier_to_nonradiative_capture_eV": 0.78, "emission_peak_if_radiative_eV": 1.83, "emission_width_at_300_K_eV": 0.65}, "further_charges_may_be_stable": true}, "bader_charges": {"method": "Bader's partition of r²SCAN's density in our DFT code, on VASP's structures and spins, in units of e. They are usually much smaller than formal charges.", "by_the_cell's_charge": {"+1": {"guest": 1.76, "atom_that_it_replaces": 2.03, "nearest_neighbours": [{"element": "O", "count": 6, "mean_charge": -1.27, "in_the_perfect_crystal": -1.33}]}, "−1": {"guest": 1.76, "atom_that_it_replaces": 2.03, "nearest_neighbours": [{"element": "O", "count": 6, "mean_charge": -1.38, "in_the_perfect_crystal": -1.33}]}}}, "second_code": {"method": "Our DFT code repeated the stable states in r²SCAN as single points on VASP's structures and spins, with its own PAW files and its own energies of the elements. It then searched each for a lower electronic state, with the spin free and the atoms held. The structures, the band edges, any change in a larger supercell and any hydrogen-like estimate are taken from the first calculation, so those aren't checked. For a localised carrier only the closed shell at its structure was repeated, since its energy is taken from that.", "levels_above_valence_band": {"(0/−1)": {"VASP_eV": 1.28, "dft_eV": 1.25, "difference_as_percent_of_the_gap": -0.5}}, "formation_energy_from_the_elements_in_mid_gap": {"VASP_eV": -0.63, "dft_eV": -0.54, "difference_as_percent": 14.1}, "search_by_charge": {"+1": "It found no state more than 0.05 eV lower.", "−1": "It found no state more than 0.05 eV lower."}}}, "HSE06": {"method": {"name": "HSE06 supercell at one k-point, with the atoms relaxed from where r²SCAN left them after a search in PBEsol, and corrected for its size, with r²SCAN's changes of energy in a larger supercell of 160 atoms", "program": "Our DFT code, after the semilocal runs in VASP 6.6.1, with our own scripts for the search, the relaxations and the size correction", "known_error": "As it's run here, 22 levels of single acceptors were 0.12 eV from measured ones on average, or 29% of their mean depth. It gave no value for 2 more, which may be the harder ones. The tests of the method as it's run here weren't blind: the calculation, and our rules for which values count, were refined after results on those cases had been seen, though nothing was fitted to them. It usually binds a localised hole less deeply than the study in r²SCAN does."}, "values": {"host_band_gap_eV": 4.21, "stable_charges": [1, -1], "further_charges_may_be_stable": true, "transition_levels": [{"charges": "+1/-1", "above_valence_band_eV": 0.85, "below_conduction_band_eV": 3.36}]}}, "DD-RSH-CAM": {"method": {"name": "DD-RSH-CAM supercell at one k-point, with the atoms relaxed from where r²SCAN left them after a search in PBEsol, and from its own state with a further hole, and corrected for its size, with r²SCAN's changes of energy in a larger supercell of 160 atoms", "program": "Our DFT code, after the semilocal runs in VASP 6.6.1, with our own scripts for the search, the relaxations and the size correction", "known_error": "As it's run here, 20 levels of single acceptors were 0.53 eV from measured ones on average, or 122% of their mean depth, and mostly too deep. We count that as a miss. It gave no value for 4 more, which may be the harder ones. The tests of the method as it's run here weren't blind: the calculation, and our rules for which values count, were refined after results on those cases had been seen, though nothing was fitted to them. Localised holes have come out over 1 eV too deep, which for Li in MgO is over 150% of the measured depth."}, "values": {"host_band_gap_eV": 5.72, "stable_charges": [1, 0, -1], "further_charges_may_be_stable": true, "transition_levels": [{"charges": "+1/0", "above_valence_band_eV": 1.82, "below_conduction_band_eV": 3.9}, {"charges": "0/-1", "above_valence_band_eV": 2.12, "below_conduction_band_eV": 3.6}], "capture_of_a_carrier": {"charge_before": 0, "captures": "electron", "zero_phonon_line_eV": 3.6, "relaxation_energy_eV": 1.52, "mean_phonon_energy_meV": 53, "huang_rhys_factor": 28.7, "classical_barrier_to_nonradiative_capture_eV": 0.72, "emission_peak_if_radiative_eV": 2.08, "emission_width_at_300_K_eV": 0.76}}}}, "agreement": "The functionals r²SCAN, HSE06 and DD-RSH-CAM agree that this defect can turn positive (a donor level) or negative (an acceptor level), but not on its charges: in r²SCAN and DD-RSH-CAM it is stable at a charge of +1, 0 and −1; in HSE06 at +1 and −1. A level counts here however deep it is, and needn't dope the crystal. Further charges may be stable in each. The one level that can be compared is (0/−1): r²SCAN and DD-RSH-CAM put it 30% and 37% of the way up their gaps, and differ by 7% of the gap. Levels that aren't settled in r²SCAN are left out of this comparison, and may differ more. These results aren't independent: the hybrids start from r²SCAN's structures and spins, from each other's, or from their own with a further hole, and try no other charge, and r²SCAN takes HSE06's band edges. At a charge of +1 their spins differ, with a net moment of 0 μB in r²SCAN, 0 μB in HSE06 and 2 μB in DD-RSH-CAM.", "formation_energy_from_the_elements_in_mid_gap": {"about": "The guest comes from its element at 0 K, and any atom that it replaces returns to its own, so no compound limits their chemical potentials. The Fermi level is in the middle of HSE06's gap, and each method has its own lowest charge there. The elements have r²SCAN's structures and magnetic orders in each method, but for weak moments and moves worth under 0.05 eV, and any change that r²SCAN found in a larger supercell is added in each, unless the notes on HSE06 say otherwise. Unless it's noted otherwise, the r²SCAN and rev-vdW-DF2 values are VASP's, shifted by our DFT code's difference from it on single points in r²SCAN. The HSE06 value comes from the same code and supercells as its levels, with no dispersion forces. The rev-vdW-DF2 value comes from single points in VASP on r²SCAN's structures and spins, at each charge within 0.5 eV of the lowest in r²SCAN. HSE06's and rev-vdW-DF2's formation energies haven't been checked against measurements.", "r²SCAN": {"program": "VASP, shifted towards our DFT code", "charge": -1, "energy_eV": -0.54}, "HSE06": {"program": "our DFT code", "charge": -1, "energy_eV": -0.42, "by_charge_with_fermi_level_at_valence_band_top_eV": {"+1": -0.01, "−1": 1.68}}, "rev-vdW-DF2": {"program": "VASP, shifted towards our DFT code", "charge": -1, "energy_eV": -0.63}, "agreement": {"on_the_sign": "they agree", "spread_eV": 0.21, "spread_as_percent_of_the_mean_size": 40}}, "explaining_quantities": {"about": "These are for the first supercell, and the charges that came out stable, except those whose energy is only an estimate. Each functional relaxes from the last one's structure, and stops once it's predicted to gain under 8 meV more (16 in r²SCAN, after its first step), so distances may be a few hundredths of an Å off its own minimum, or still the last one's. One k-point can split bonds that should be equal, by as much as 6% for a soft centre in a narrow gap, and so a splitting of that size doesn't show a real distortion. A guest's move off its site may be false too. Orbitals are Kohn–Sham ones at the supercell's one k-point, which misses the band edges, and count from that functional's own valence-band top with no correction for the cell's charge, so they aren't transition levels. The nearest atoms needn't all be bonded.", "host_band_edges_on_r²SCAN's_structure_with_the_mean_potentials_aligned": {"r²SCAN": {"valence_band_top_eV": 0.0, "conduction_band_bottom_eV": 3.0}, "HSE06": {"valence_band_top_eV": -0.86, "conduction_band_bottom_eV": 3.34}}, "host_static_permittivity_in_r²SCAN_principal_values": [10.1, 10.5, 12.4], "r²SCAN": {"moments_and_shares": "within VASP's atomic spheres", "nearest_atoms_of_the_replaced_atom_Å": {"O": [1.94, 1.95, 1.95, 2.01, 2.07, 2.07]}, "by_charge": {"+1": {"nearest_atoms_Å": {"O": [1.98, 2.0, 2.04, 2.08, 2.14, 2.19]}, "guest_off_its_site_Å": 0.11, "largest_move_of_a_host_atom_Å": 0.85, "the_cell's_moment_μB": 0, "highest_filled_orbital": {"eV": 0.09, "percent_on_the_guest": 0}, "lowest_empty_orbital": {"eV": 3.33, "percent_on_the_guest": 0}}, "0": {"nearest_atoms_Å": {"O": [1.97, 2.01, 2.04, 2.07, 2.11, 2.12]}, "guest_off_its_site_Å": 0.09, "largest_move_of_a_host_atom_Å": 0.16, "percent_of_the_trapped_carrier_on_the_guest": 0}, "-1": {"nearest_atoms_Å": {"O": [1.99, 2.02, 2.02, 2.07, 2.13, 2.13]}, "guest_off_its_site_Å": 0.01, "largest_move_of_a_host_atom_Å": 0.09, "the_cell's_moment_μB": 0, "highest_filled_orbital": {"eV": 0.16, "percent_on_the_guest": 0}, "lowest_empty_orbital": {"eV": 3.99, "percent_on_the_guest": 0}}}}, "HSE06": {"moments_and_shares": "Hirshfeld's and Voronoi's, in our DFT code", "nearest_atoms_of_the_replaced_atom_Å": {"O": [1.94, 1.94, 1.94, 2.01, 2.08, 2.08]}, "by_charge": {"+1": {"nearest_atoms_Å": {"O": [1.98, 2.0, 2.04, 2.09, 2.16, 2.22]}, "guest_off_its_site_Å": 0.11, "largest_move_of_a_host_atom_Å": 0.91, "the_cell's_moment_μB": 0, "highest_filled_orbital": {"eV": 0.12, "percent_on_the_guest": 0}, "lowest_empty_orbital": {"eV": 4.92, "percent_on_the_guest": 1}}, "-1": {"nearest_atoms_Å": {"O": [2.0, 2.02, 2.03, 2.08, 2.14, 2.14]}, "guest_off_its_site_Å": 0.01, "largest_move_of_a_host_atom_Å": 0.09, "the_cell's_moment_μB": 0, "highest_filled_orbital": {"eV": 0.14, "percent_on_the_guest": 0}, "lowest_empty_orbital": {"eV": 5.2, "percent_on_the_guest": 0}}}}, "DD-RSH-CAM": {"moments_and_shares": "Hirshfeld's and Voronoi's, in our DFT code", "nearest_atoms_of_the_replaced_atom_Å": {"O": [1.94, 1.94, 1.94, 2.01, 2.08, 2.08]}, "by_charge": {"+1": {"nearest_atoms_Å": {"O": [1.96, 2.03, 2.04, 2.05, 2.16, 2.16]}, "guest_off_its_site_Å": 0.19, "largest_move_of_a_host_atom_Å": 0.21, "the_cell's_moment_μB": 2, "moment_on_the_guest_μB": 0.01, "highest_filled_orbital": {"eV": -0.08, "percent_on_the_guest": 0}, "lowest_empty_orbital": {"eV": 4.14, "percent_on_the_guest": 1}}, "0": {"nearest_atoms_Å": {"O": [1.98, 2.01, 2.05, 2.06, 2.16, 2.16]}, "guest_off_its_site_Å": 0.12, "largest_move_of_a_host_atom_Å": 0.22, "the_cell's_moment_μB": 1, "moment_on_the_guest_μB": 0.01, "highest_filled_orbital": {"eV": 0.07, "percent_on_the_guest": 0}, "lowest_empty_orbital": {"eV": 4.18, "percent_on_the_guest": 1}}, "-1": {"nearest_atoms_Å": {"O": [2.0, 2.02, 2.03, 2.08, 2.15, 2.15]}, "guest_off_its_site_Å": 0.01, "largest_move_of_a_host_atom_Å": 0.1, "the_cell's_moment_μB": 0, "highest_filled_orbital": {"eV": 0.16, "percent_on_the_guest": 0}, "lowest_empty_orbital": {"eV": 6.76, "percent_on_the_guest": 0}}}}}, "structure": {"host": {"relaxed_in": "r²SCAN", "relaxed_by": "our DFT code", "cell": {"a": 12.256, "b": 3.04, "c": 5.809, "beta": 103.81}, "sites": [["Ga", "4i", 0.0905, 0, 0.2948], ["Ga", "4i", 0.3413, 0, 0.1856], ["O", "4i", 0.1642, 0, 0.6091], ["O", "4i", 0.1733, 0, 0.0635], ["O", "4i", 0.4963, 0, 0.7562]], "starting_structure": "a measured one from the Crystallography Open Database"}, "defect_in_r²SCAN": {"supercell_vectors_Å": [[7.517, 1.52, -5.638], [-6.128, 7.599, -0.002], [4.74, 7.599, 5.643]], "the_16_nearest_atoms_from_the_guest_by_charge_Å": {"+1": [["O", 1.94, -0.12, 0.39], ["O", -0.39, 1.56, 1.19], ["O", -1.88, -0.1, -0.8], ["O", 0.21, 1.51, -1.41], ["O", 0.22, -1.69, -1.3], ["O", -0.94, -1.18, 1.6], ["Ga", 0.04, 2.96, 0.01], ["Ga", -1.65, 1.41, -2.1], ["O", -2.21, -0.53, 2.09], ["Ga", -1.67, -1.61, -2.07], ["Ga", -3.19, -0.15, 0.44], ["Ga", 0.12, 1.47, 2.91], ["Ga", 2.92, 1.4, 0.61], ["Ga", 0.11, -3.29, -0.18], ["Ga", 2.93, -1.61, 0.66], ["Ga", 1.54, 1.45, -2.68]], "0": [["O", 1.93, -0.09, 0.43], ["O", -0.41, 1.52, 1.24], ["O", -1.93, -0.08, -0.65], ["O", 0.15, 1.54, -1.37], ["O", -0.28, -1.64, 1.31], ["O", 0.16, -1.65, -1.33], ["Ga", -0.01, 2.97, 0.06], ["Ga", -1.71, 1.46, -2.02], ["Ga", -1.72, -1.57, -2.01], ["Ga", 0.03, -3.15, -0.02], ["Ga", 2.89, 1.44, 0.68], ["Ga", -3.24, -0.05, 0.66], ["Ga", 0.09, 1.48, 2.97], ["Ga", 1.49, 1.47, -2.65], ["Ga", 2.95, -1.57, 0.69], ["Ga", 1.48, -1.59, -2.64]], "-1": [["O", 1.95, 0.0, 0.36], ["O", -0.4, 1.58, 1.19], ["O", -0.41, -1.58, 1.19], ["O", -1.93, 0.0, -0.74], ["O", 0.17, -1.58, -1.42], ["O", 0.17, 1.58, -1.42], ["Ga", 0.01, -3.02, 0.02], ["Ga", 0.01, 3.02, 0.01], ["Ga", -1.7, 1.51, -2.07], ["Ga", -1.7, -1.51, -2.07], ["Ga", -3.18, 0.0, 0.61], ["Ga", 0.12, 1.52, 2.92], ["Ga", 0.11, -1.53, 2.92], ["Ga", 2.92, -1.51, 0.63], ["Ga", 2.92, 1.51, 0.63], ["O", 1.12, -0.01, 3.24]]}}}, "notes": {"on all the methods": ["Charges from +1 to −1 were calculated, in a supercell of 80 atoms whose images lie 9.5 Å apart. There, at one mean-value k-point, away from Γ, VASP relaxed 72 defect structures with PBEsol, and then, with r²SCAN, the best at each charge that the defect held. A relaxation stops, often at its first step in the second functional, once it is predicted to gain under 4 meV more in the first or 8 meV in the second (16 after its first step), and that gain is counted. One that runs out of steps may have up to 50 meV left. The size correction (after Kumagai and Oba) uses a static permittivity of 10.1 to 12.5 by axis. Of the structures in PBEsol, 16 began from random distortions on the reported site, at charges of +1 and −1, and twelve of these came to no usable end. Where PBEsol left other forms near the best there, the lowest few were relaxed in r²SCAN too. Last, at +1, 16 in PBEsol began with two of the host's O atoms joined, which led to a lower state at a charge of +1. That stage, with its finds carried to nearby charges, lowered the first supercell's own state by 0.42 eV at +1. Each of two sites of Ga had its own search through the charges. The numbers here are for the site Ga2, on which the defect costs least in r²SCAN, to within 0.05 eV, at a charge of 0.", "The levels on the other site are only for information, and are from r²SCAN's energies in the first supercell, counted from HSE06's valence-band top. On Ga1 it costs 0.49 eV more in mid-gap, and has (0/−1) at 1.46 eV.", "Only the nearest neighbours are listed, so longer bonds may be left out.", "An element's sites are numbered in the order in which the structure lists them.", "Every value leaves out spin–orbit coupling, which in r²SCAN hardly changes the host's gap.", "The host was relaxed with its symmetry kept. On a coarser k-mesh that both codes took, VASP's gap with the supercell's PAW files differs from our DFT code's in HSE06 by −0.022 eV (−0.5%), and in DD-RSH-CAM by −0.020 eV (−0.4%).", "DD-RSH-CAM's share of exact exchange comes from the electronic permittivity in r²SCAN, and wasn't made self-consistent. Fitted to the screening in the random-phase approximation on r²SCAN's bands, its inverse range is 1.48 Å⁻¹.", "The search can still miss a lower structure. In 91 settled defects of a random sample, twelve further random starting structures at each charge that they held lowered the least energy at some Fermi level by over 0.1 eV in 11, in r²SCAN's first supercell. The median of those falls was 0.4 eV (17% of the gap), and the largest 1.9 eV. Counting unstable charges too, 27 of 424 states fell by over 0.1 eV. This record's values include no such further random structures.", "At a charge of +1, the search's last stage replaced its earlier state, for a gain of under 0.5 eV. That earlier state could still be the lower in a larger supercell or a hybrid.", "To scale any error here, 0.1 eV is 2.4% of this crystal's gap in HSE06. The tests and other runs of ours that the methods' notes cite mostly used earlier builds of the programs."], "on r²SCAN": ["Aligned by the mean electrostatic potential, HSE06's valence-band top lies 0.86 eV below r²SCAN's, and its conduction-band bottom 0.34 eV above r²SCAN's, whose gap is 3.00 eV with the supercell's settings. Unless it is said below, a deep level stays put while those edges move, so its depth changes by that edge's shift.", "With r²SCAN, VASP also relaxed the states that are stable or nearly so in a larger supercell, of 160 atoms whose images lie 12.2 Å apart, and corrected them likewise. That changed their energies by +0.02 eV at +1, +0.02 eV at 0 with the hole trapped, +0.01 eV at 0 with the hole trapped in another way and −0.01 eV at −1. The results include those changes, while the structures and the relaxation that follows a capture are the first cell's. Any other charge takes the change of the nearest one that was repeated without a trapped carrier. Counting from the valence-band top, the first cell alone gave (+1/0) unsettled at 0.17 eV; (0/−1) at 1.30 eV.", "The level (+1/0) isn't settled, since if the localised hole comes out too deep, it comes out too near the valence band. The crossing (+1/−1) doesn't depend on that, and lies 0.72 eV above the valence-band top. At the level (0/−1) the hole is localised on a single O (one with 2 Ga and 1 Mg neighbours). Its energy is taken from the orbital that it empties, in the distorted cell with that orbital filled, since r²SCAN would spread it out, and moves with the valence-band top from r²SCAN to HSE06.", "At a charge of −1, it has 6 O at 1.99 to 2.13 Å, where Ga had 6 O at 1.94 to 2.08 Å. At a charge of +1, it has 6 O at 1.98 to 2.19 Å, where Ga had 6 O at 1.94 to 2.08 Å, and 2 O atoms have moved 0.7 to 0.9 Å off their sites, and two O have formed a bond of 1.51 Å. At a charge of 0 the defect has the localised hole. 79% of its orbital is on one O. The O's 2 bonds to Ga, of 1.80 to 1.90 Å, lengthen by between 0.09 and 0.13 Å, and its bond to Mg, of 2.02 Å, lengthens by 0.09 Å.", "At a charge of 0 the defect can capture an electron from the conduction-band bottom, which frees 2.92 eV. The atoms then move, by 2.3 amu^½ Å in mass-weighted distance, and give 1.08 eV to phonons, so the emission peaks at 1.83 eV. Of that relaxation, 0.36 eV is the correction for the cell's size, mostly for the ions' polarisation beyond it. The motion and its forces are only those within the cell. By the forces that set off that motion, the phonons' mean energy is 55 meV, and so the Huang–Rhys factor is 20. That makes the band 0.58 eV wide at half its height in the cold, and 0.65 eV at 300 K. The two states' parabolas cross 0.78 eV up, which is the classical barrier to capture without light. Any error in HSE06's gap passes into these energies. Stiff modes rule the phonons' mean energy, so the Huang–Rhys factor is a lower bound. In our tests of an earlier version of this method in GaN, emission peaks were 0.15 to 0.9 eV too low, or 4 to 26% of its gap.", "By this method a hole also traps itself in the perfect crystal, by 0.68 eV, so no more than the rest of its depth binds it to the defect.", "These numbers aren't settled, and are only for information. Counted from the valence-band top, the runs put the level (+1/0) at 0.17 eV.", "O₂ is taken as no richer than at 1000 K and 1 bar, and all else is at 0 K. With the Fermi level less than 0.99 eV below the conduction-band bottom its energy is below zero, so it would form until it had pushed the Fermi level back.", "HSE06 often makes so wide a gap too narrow, by a few tenths of an eV or, in the widest, by over 2 eV, so levels may lie further from one edge or both than is given, and one just inside the true gap may be missed. The edges' error also passes into the formation energies of charged states, and of those with a shallow or localised carrier.", "The search didn't go past a charge of +1, at which two O are bonded to each other. Such a state can often take a further hole, so a higher charge may be stable.", "The chemical potentials rest on energies at 0 K in r²SCAN, by our DFT code, of the elements, the host and any competing phases, each relaxed within its symmetry and searched for lower magnetic states in small cells. Those phases were picked from lists of known and predicted crystals by earlier calculations and learned potentials' estimates, so one may have been missed. Unmeasured cells that seem to be only the host with a little of the guest weren't counted.", "The potentials depend on a compound of which our lists have no measured structure. If it isn't really so stable, the defect would usually cost less.", "Between the charges +1 and −1 this Mg's Bader charge changes by only 0.01 e, so the carriers that make that difference probably lie mostly on the host's atoms.", "This Mg has no valence electron left to give once the defect's charge is −1, so at +1 the further holes are on the host's atoms."], "on HSE06": ["Our DFT code then relaxed the perfect cell and four of the defect's structures in HSE06, on the same lattice. The perfect cell's atoms moved by up to 0.02 Å, which gained 0.03 eV, and the defect's structures were given the same moves beforehand. The valence-band top and the gap of 4.21 eV are HSE06's by our DFT code for the crystal's own cell, whose atoms were relaxed likewise, but on a k-mesh and with its symmetry kept. That widened the gap by 0.01 eV.", "At each structure's end our DFT code searched for a lower electronic state, with the net spin free. The atoms were held in that search, so it can miss a state that is lower only once they have moved. For the states that count it found none more than 0.03 eV lower.", "With r²SCAN, VASP also relaxed the states that are stable or nearly so in a larger supercell, of 160 atoms whose images lie 12.2 Å apart, and corrected them likewise. That changed their energies by +0.02 eV at +1, +0.01 eV at 0 and −0.01 eV at −1. HSE06 wasn't run in that cell, and its energies at those charges are given the same changes. Any other charge takes the change of the nearest one that was repeated without a trapped carrier. Where its own hole is spread and not trapped, that state takes the change of the one without it.", "As the Fermi level rises through the gap, the defect's charge goes from +1 to −1. (+1/−1) lies 0.85 eV above the valence-band top and 3.36 eV below the conduction-band bottom. It takes more than one electron at once, but there the charge 0 lies 0.06 eV higher, so near that a negative U isn't shown.", "Counting from the valence-band top, the study from r²SCAN's energies, in HSE06's gap of 4.20 eV on r²SCAN's structure, has (+1/0) unsettled at 0.17 eV; (0/−1) at 1.28 eV. That study's energy at a charge of 0 isn't plain r²SCAN's, whose self-interaction tends to spread a carrier. The trapped hole's energy is taken from its orbital, as calculated in the same structure without that carrier.", "At a charge of −1, it has 6 O at 2.00 to 2.14 Å, where Ga had 6 O at 1.94 to 2.08 Å. At a charge of +1, it has 6 O at 1.98 to 2.22 Å, where Ga had 6 O at 1.94 to 2.08 Å, and 2 O atoms have moved 0.8 to 0.9 Å off their sites, and two O have formed a bond of 1.46 Å.", "The defect's own relaxation in HSE06 gained 0.08 eV at +1, 0.03 eV at 0 and 0.01 eV at −1. With self-interaction taken out, the study in r²SCAN traps a hole 1.28 eV from the valence-band top, at a charge of 0. Methods can differ by half an eV or more on such a carrier, even on one structure.", "The following capture's numbers are only for information, and aren't settled, since one of its two states isn't counted as stable. At a charge of 0 the defect can capture an electron from the conduction-band bottom, which frees 3.42 eV. The atoms then move, by 2.5 amu^½ Å in mass-weighted distance, and give 1.27 eV to phonons, so the emission peaks at 2.15 eV. Of that relaxation, 0.37 eV is the correction for the cell's size, mostly for the ions' polarisation beyond it. The motion and its forces are only those within the cell. By the forces that set off that motion, the phonons' mean energy is 54 meV, and so the Huang–Rhys factor is 24. That makes the band 0.61 eV wide at half its height in the cold, and 0.70 eV at 300 K. The two states' parabolas cross 0.91 eV up, which is the classical barrier to capture without light. Any error in HSE06's gap passes into these energies. This capture is at the level (0/−1), 0.79 eV above the valence-band top and 3.42 eV below the conduction-band bottom. That isn't among the levels above, since the state at a charge of 0 misses being stable by 0.06 eV where it comes nearest. In that state, with one unpaired electron and 81% of the atoms' spin on one O, it has 6 O at 1.98 to 2.14 Å, where Ga had 6 O at 1.94 to 2.08 Å.", "HSE06 often makes so wide a gap too narrow, by a few tenths of an eV or, in the widest, by over 2 eV, so levels may lie further from one edge or both than is given, and one just inside the true gap may be missed.", "This Mg has no valence electron left to give once the defect's charge is −1, so at +1 the further holes are on the host's atoms."], "on DD-RSH-CAM": ["Our DFT code then relaxed the perfect cell and five of the defect's structures in DD-RSH-CAM, on the same lattice. The perfect cell's atoms moved by up to 0.06 Å, which gained 0.18 eV, and the defect's structures were given the same moves beforehand. The valence-band top and the gap of 5.72 eV are DD-RSH-CAM's by our DFT code for the crystal's own cell, whose atoms were relaxed likewise, but on a k-mesh and with its symmetry kept. That widened the gap by 0.04 eV. DD-RSH-CAM's share of exact exchange falls from 100% at short range to 26% at long range, which is the inverse of the crystal's electronic permittivity, and is half way between at 0.3 Å.", "At each structure's end our DFT code searched for a lower electronic state, with the net spin free. The atoms were held in that search, so it can miss a state that is lower only once they have moved. For the states that count it found none more than 0.03 eV lower.", "At a charge of +1 the defect was also relaxed from this hybrid's state at a charge of 0, with a further hole put on another O nearby, which gave the state that counts, whose gain on relaxing is from there. It takes the larger supercell's change at 0, whatever is said of its own charge.", "With r²SCAN, VASP also relaxed the states that are stable or nearly so in a larger supercell, of 160 atoms whose images lie 12.2 Å apart, and corrected them likewise. That changed their energies by +0.02 eV at +1, +0.01 eV at 0 and −0.01 eV at −1. DD-RSH-CAM wasn't run in that cell, and its energies at those charges are given the same changes. Any other charge takes the change of the nearest one that was repeated without a trapped carrier. Where its own hole is spread and not trapped, that state takes the change of the one without it.", "As the Fermi level rises through the gap, the defect's charge goes from +1 to 0, then −1. (+1/0) lies 1.82 eV above the valence-band top and 3.90 eV below the conduction-band bottom. (0/−1) lies 2.12 eV above the valence-band top and 3.60 eV below the conduction-band bottom.", "Counting from the valence-band top, the study from r²SCAN's energies, in HSE06's gap of 4.2 eV, has (+1/0) unsettled at 0.17 eV; (0/−1) at 1.28 eV. That puts (0/−1) 2.92 eV below HSE06's conduction-band bottom. That study's energy at a charge of 0 isn't plain r²SCAN's, whose self-interaction tends to spread a carrier. The trapped hole's energy is taken from its orbital, as calculated in the same structure without that carrier.", "At a charge of −1, it has 6 O at 2.00 to 2.15 Å, where Ga had 6 O at 1.93 to 2.08 Å. At a charge of 0, with one unpaired electron and 89% of the atoms' spin on one O, it has 6 O at 1.98 to 2.16 Å, where Ga had 6 O at 1.93 to 2.08 Å. At a charge of +1, with two unpaired electrons and 89% of the atoms' spin on two O, it has 6 O at 1.96 to 2.16 Å, where Ga had 6 O at 1.93 to 2.08 Å.", "The defect's own relaxation in DD-RSH-CAM gained 0.28 eV at +1, 0.08 eV at 0 and 0.02 eV at −1. With self-interaction taken out, the study in r²SCAN traps a hole 1.28 eV from the valence-band top, at a charge of 0. Methods can differ by half an eV or more on such a carrier, even on one structure.", "At a charge of 0 the defect can capture an electron from the conduction-band bottom, which frees 3.60 eV. The atoms then move, by 2.8 amu^½ Å in mass-weighted distance, and give 1.52 eV to phonons, so the emission peaks at 2.08 eV. Of that relaxation, 0.38 eV is the correction for the cell's size, mostly for the ions' polarisation beyond it. The motion and its forces are only those within the cell. By the forces that set off that motion, the phonons' mean energy is 53 meV, and so the Huang–Rhys factor is 29. That makes the band 0.67 eV wide at half its height in the cold, and 0.76 eV at 300 K. The two states' parabolas cross 0.72 eV up, which is the classical barrier to capture without light. Any error in DD-RSH-CAM's gap passes into these energies. Stiff modes rule the phonons' mean energy, so the Huang–Rhys factor is a lower bound. This hybrid's light, as it's calculated here, wasn't checked against measurement.", "In the study in r²SCAN, the last hole at a charge of +1 is bound hardly more deeply, if at all, than one that traps itself in the perfect crystal, which gains 0.68 eV with its self-interaction avoided. So it may belong or pass to the host, and that charge may not be stable. In our tests on oxides of Zn, Cd or main-group metals, DD-RSH-CAM's gap was usually wider than the measured one, in nine of them by 0.7 eV on average. So this gap may be too wide, and levels may lie nearer one edge or both than is given.", "The search can miss holes that are trapped on separate anions, and the hybrid was given a further start for them only where its notes say so, on one choice of atoms. So a state with several holes may lie lower than any here, by some tenths of an eV or more, which would move or add levels on the valence band's side.", "A further hole began with its spin parallel to the others. "]}, "run_times": ["HSE06 single point, with a search for lower states, in our DFT code (80 atoms): 228 s on 8 vCPUs (AMD EPYC).", "HSE06 relaxation, with a search for lower states, in our DFT code, 2 runs (80 atoms): 163 to 477 s each on 8 vCPUs (AMD EPYC).", "HSE06 band edges of the host in our DFT code (10 atoms): 18 s on 16 vCPUs (AMD EPYC).", "HSE06 relaxation of the host's own cell in our DFT code (10 atoms): 97 s on 8 vCPUs (Intel Xeon).", "HSE06 band edges of the host in our DFT code (10 atoms): 29 s on 8 vCPUs (AMD EPYC).", "HSE06 relaxation, with a search for lower states, in our DFT code, 3 runs (80 atoms): 18 to 27 s each on one H200.", "DD-RSH-CAM single point, with a search for lower states, in our DFT code (80 atoms): 378 s on 8 vCPUs (AMD EPYC).", "DD-RSH-CAM relaxation, with a search for lower states, in our DFT code, 3 runs (80 atoms): 300 to 3,428 s each on 8 vCPUs (AMD EPYC, Intel Xeon).", "DD-RSH-CAM band edges of the host in our DFT code (10 atoms): 24 s on 16 vCPUs (AMD EPYC).", "DD-RSH-CAM relaxation of the host's own cell in our DFT code (10 atoms): 240 s on 8 vCPUs (Intel Xeon).", "DD-RSH-CAM band edges of the host in our DFT code (10 atoms): 210 s on 8 vCPUs (Intel Xeon).", "DD-RSH-CAM relaxation, with a search for lower states, in our DFT code, 3 runs (80 atoms): 25 to 41 s each on one H200.", "HSE06 single point, with a search for lower states, in our DFT code (80 atoms): 13 s on one H200.", "DD-RSH-CAM single point, with a search for lower states, in our DFT code (80 atoms): 13 s on one H100.", "HSE06 single point of a reference in our DFT code, 2 runs (2 to 4 atoms): 24 to 37 s each on 8 vCPUs (AMD EPYC).", "r²SCAN single point, with a search for lower states, in our DFT code, 4 runs (80 atoms): 38 to 109 s each on 8 vCPUs (AMD EPYC, Intel Xeon).", "r²SCAN single point of a reference in our DFT code, 2 runs (2 to 4 atoms): 4 s each on 8 vCPUs (AMD EPYC)."]}